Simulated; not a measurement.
{"formula": "La2RuAg", "space_group": "Fm-3m", "property": "relaxed structure and formation energy", "method": {"name": "r²SCAN", "program": "dft", "known_error": "On alloys and other crystals with few anions or none in our tests, it missed measured formation enthalpies by 0.05 eV per atom and volumes by 1.5% on average. Its competing phases and elements may have used any of our builds. Put on one zero, their energies agreed within 0.13 meV per atom in nine of ten, but about one magnetic run in fifty ended in another state."}, "notes": ["A learned potential took the relaxation's first steps, and DFT finished it. No distortion of lower symmetry was looked for, except any that an order of spins or orbitals brings, so the crystal may be unstable against one.", "The hull is built from a list of measured and predicted phases of these elements, in the same method. Most of those were relaxed by a learned potential and then loosely by DFT, which in a few left the potential's cell as it was.", "In our tests the cohesive energies of 22 transition metals missed by 0.4 eV per atom on average, and a compound carries its elements' errors in proportion.", "The states at the Fermi level are averaged over about 0.1 eV.", "The formation energy is relative to double hcp La, hcp Ru and fcc Ag.", "Our list of phases has no other structure of this formula, so none was compared.", "The relaxed crystal is itself among the listed phases, one from the Materials Project."], "structure": {"cell": {"a": 7.334}, "sites": [["La", "8c", 0.25, 0.25, 0.25], ["Ru", "4a", 0, 0, 0], ["Ag", "4b", 0.5, 0.5, 0.5]], "relaxed_in": "r²SCAN", "before_relaxation": {"source": "a calculated one from the Alexandria database", "space_group": "Fm-3m", "cell": {"a": 7.355}, "sites": [["La", "8c", 0.25, 0.25, 0.25], ["Ru", "4a", 0, 0, 0], ["Ag", "4b", 0.5, 0.5, 0.5]]}}, "values": {"formation_energy_eV_per_atom": -0.195, "energy_above_hull_meV_per_atom": 98, "cohesive_energy_eV_per_atom": 4.45, "band_gap_eV": 0.0, "states_at_fermi_level_per_eV_per_atom": 0.68, "unenhanced_sommerfeld_coefficient_mJ_per_K2_per_mol_of_atoms": 1.6, "density_g_per_cm3": 8.2, "volume_Å3_per_atom": 24.65, "magnetic_order": "none", "dimensions_of_bonding": 3, "is_polar": false, "nearest_neighbours_Å": {"La–Ag": 3.18, "La–Ru": 3.18}, "neighbours": {"La": "4 Ru at 3.18 Å, 4 Ag at 3.18 Å and 6 La at 3.67 Å", "Ru": "8 La at 3.18 Å and 6 Ag at 3.67 Å", "Ag": "8 La at 3.18 Å and 6 Ru at 3.67 Å"}, "lowest_mixture_of_other_formulas": [{"formula": "LaAg2", "space_group": "Imma", "share_of_atoms": 0.375, "formation_energy_eV_per_atom": -0.3, "structure_is_from": "the Materials Project"}, {"formula": "La2Ru", "space_group": "Pnma", "share_of_atoms": 0.375, "formation_energy_eV_per_atom": -0.319, "structure_is_from": "OQMD"}, {"formula": "LaRu", "space_group": "P6_3/mmc", "share_of_atoms": 0.25, "formation_energy_eV_per_atom": -0.244, "structure_is_from": "OQMD"}], "energy_above_that_mixture_meV_per_atom": 98}, "notes_on_the_results": {"notes": ["No lower state came from starting with parallel or opposed spins."]}, "run_times": {"relaxation_and_ground_state": ["The learned potential PET-MAD, first guess at the structure, which DFT may not use (4 atoms): 7 s on 4 vCPUs (AMD EPYC).", "r²SCAN single point, 14 runs: from 5 s (4 atoms, 8×8×8 k-mesh, light settings) to 39 s (8 atoms, 216 k-points, spin-polarised, light settings) on 4 vCPUs (Intel Xeon), summing to 2.9 min.", "r²SCAN relaxation, 2 runs (4 atoms, 4 steps): 8 s (432 k-points) and 13 s (13×13×13 k-mesh) on 4 vCPUs (Intel Xeon).", "r²SCAN single point with band energies (4 atoms, 432 k-points, bands at 96 k-points): 13 s on 4 vCPUs (Intel Xeon).", "Together these used 14 vCPU-minutes."]}}